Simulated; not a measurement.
{"formula": "NiCr2Se4", "space_group": "C2/m", "property": "magnetic ground state among collinear orders", "method": {"name": "r²SCAN", "program": "dft", "known_error": "On insulators without a U in our tests, it told rightly whether a magnet has a net moment or is an antiferromagnet in 124 of 135, missed measured ordered moments by 0.4 μB on average, and gave an order to 9 of 22 that really have none. Its competing phases and elements may have used one too. Put on one zero, their energies agreed within 0.13 meV per atom in nine of ten, but about one magnetic run in fifty ended in another state."}, "notes": ["The moments are spins alone, and a site's is that within a sphere whose radius is about 0.4 of its atom's shortest bond.", "A label such as Se2 counts that element's sites, in the structure's order.", "r²SCAN's large moments can open a gap in a chalcogenide or pnictide of Fe, Co or Ni that is really a metal, as FeSe is, though a real gap may also be over twice as wide."], "caution": "Some of these results are doubtful; see the notes after them.", "values": {"magnetic_order": "antiferromagnetic", "kind_of_order_is_decided_in_this_method": true, "net_moment_μB_per_formula_unit": 0.0, "site_moments_μB": {"Ni": [1.27, -1.27], "Cr": [2.81, -2.81], "Se2": [0.14, -0.14]}, "list_of_orders": [{"order": "spins opposed in none of the Cr–Ni pairs at 2.97 Å, none of the Cr–Cr pairs at 3.53 Å, all at 3.84 Å, none of the Cr–Ni pairs at 4.56 Å, none at 4.73 Å and all of the Cr–Cr pairs at 5.54 Å", "energy_meV_per_magnetic_atom": -23}, {"order": "the ground state's order (spins opposed in all of the Cr–Ni pairs at 2.97 Å, all of the Cr–Cr pairs at 3.53 Å, none at 3.84 Å, none of the Cr–Ni pairs at 4.56 Å, all at 4.73 Å and all of the Cr–Cr pairs at 5.54 Å)", "energy_meV_per_magnetic_atom": -19.2}, {"order": "Cr opposed to Ni (spins opposed in all of the Cr–Ni pairs at 2.97 Å, none of the Cr–Cr pairs at 3.53 Å, none at 3.84 Å, all of the Cr–Ni pairs at 4.56 Å, all at 4.73 Å and none of the Cr–Cr pairs at 5.54 Å)", "energy_meV_per_magnetic_atom": -15.3}, {"order": "parallel spins", "energy_meV_per_magnetic_atom": 0}]}, "structure": {"cell": {"a": 13.06, "b": 3.639, "c": 6.237, "beta": 117.44}, "sites": [["Ni", "2a", 0, 0, 0], ["Cr", "4i", 0.2597, 0, 0.2793], ["Se", "4i", 0.1196, 0, 0.4489], ["Se", "4i", 0.3672, 0, 0.0248]], "relaxed_in": "r²SCAN", "starting_structure": "a calculated one from the Materials Project"}, "ground_state": {"method": "r²SCAN", "program": "dft", "energy_above_hull_meV_per_atom": 4}, "notes_on_the_results": {"notes": ["By their coarse meshes of k-points, the list's energies can be several meV off.", "Spins are opposed in all of the Cr–Ni pairs at 3.02 Å and in all of the Cr–Cr pairs at 3.41 Å. The spins form alternating (001) layers, 1.6 to 2.4 Å apart.", "This is the lowest state found from 16 collinear starts. The list's distances and energies, per Ni or Cr atom, are from rougher runs with fewer k-points, on the structure relaxed from parallel spins. With the two compared states relaxed and with the full k-points, this state lies 35 meV per Ni or Cr atom below parallel spins. The order that is lowest in the list ends 7.7 meV per Ni or Cr atom above this one. The list leaves out further states, from −14.2 up."]}}